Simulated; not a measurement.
{"material": "YPd3", "space_group": "Pm-3m (221)", "method": "Plane-wave PAW DFT in our DFT code, on a perfect, fully ordered crystal, which may really be disordered, or stable only at another pressure or temperature. The main method, r²SCAN, relaxed it at 0 K within its space group, and searched its primitive cell for a lower electronic or magnetic state. Its Fermi surface is in r²SCAN, PBEsol, LAK (the meta-GGA of Lebeda, Aschebrock and Kümmel), HSE06 and r²SCAN with spin–orbit coupling, all from that structure and any moments, with no further search. Spin–orbit coupling is left out unless it's named. The interpolated bands were cut into sheets at a row of energies, for a thermal mean at 295 K, and Chambers's formula was summed over the electrons' semiclassical orbits on them, without magnetic breakdown. Except in any section on phonons, the scattering isn't calculated. Every state is assumed to have either the same mean free path λ or the same relaxation time, whose size then cancels from the weak-field Hall coefficient. In PBEsol the sheets are the program's coarser ones, since the run with the usual ones failed. The Hall tensors for assumed scattering in PBEsol, at 295 K, and any bands' parts of them, come instead from further runs, in which our own code summed the weak-field limit of Chambers's formula over the sheets' triangles, with no orbits. Those sheets were cut at the usual accuracy, though in PBEsol without the program's optional refinement.", "definitions": "The Hall tensor R is that of E = (R B) × J, and is negative for electrons. Its mean is a third of its trace. The Hall density is 1/|eR|, from that mean, and counts the carriers only for a single round pocket. ρλ is the resistivity times an equal path, and its mean is that of the mean conductivity. The Hall mobility is the size of the mean R over the mean resistivity, so in an anisotropic metal it mixes directions. It's left out where the anisotropy is extreme, or puts it above the mobility for every choice of axes. The ballistic conductance is per area of the named plane. x lies along a, y in the plane of a and b, and z at right angles to both.", "tests": "Our tests, as shares of a Hall tensor's largest component (or of 0.5e-10 m³/C, if that is more), for assumed scattering: in the main method, finer meshes and sheets moved about 4,000 metals' tensors at 0 K by a median 0.3%, about one in 100 by over 10%, and the worst by 56%. Our own sum over the triangles stands in for the orbits where the usual sheets failed, where ρλ differs over tenfold between directions, or where the tensors at 0 and 295 K lie very far apart. In PBEsol, VASP with BoltzTraP2 repeated 131 cells of up to 8 atoms within a median 2.5% for equal paths and 5% for equal times, though a tenth were over about 20% off, and the worst 73%. The finer settings moved the mean transverse magnetoresistance at 100 T nm by a median 0.3% of itself and up to 20%, where it's over 0.001%. HSE06's k-mesh is twice as coarse as the others', and neither it nor the phonons' meshes were tested.", "lab_check": "Our Hall coefficients missed their lab check, which was fixed beforehand for equal paths. In 15 nonmagnetic compounds at room temperature, two of them silicides and none an aluminide, the main method's differed from the measured ones by a median 59%, with one sign wrong, and 5 of 14 elements' signs were wrong too. For equal times the compounds' differed by 57%, with no sign wrong. With the phonons' own scattering they differed by 39%, with no sign wrong, in the 14 that gave a value. Most of the measurements are of films or were read off figures, and three doubtful ones were left out. Other studies of three of our worst misses, which we looked for only afterwards, differ from those used by up to tenfold and lie nearer to ours, so these figures may overstate our errors up to twofold.", "series": ["The Pd–Y system: Hall coefficients", "Crystals in Pm-3m with 3 Pd and 1 X in the primitive cell: Hall coefficients", "Crystals in Pm-3m with 1 Y and 3 X in the primitive cell: Hall coefficients"], "with_the_phonons'_scattering": {"method": "The linearised Boltzmann equation was solved at 295 K, at each functional's own 0 K lattice and without spin–orbit coupling, with harmonic phonons and their couplings from density-functional perturbation theory. It leaves out thermal expansion, anharmonicity, defects and all other scattering. The mean free path is ρλ over the resistivity, averaged over three axes.", "by_method": {"r²SCAN": {"Hall_coefficient_1e-10_m3_C": 1.71, "resistivity_uohm_cm": 6.75, "mean_free_path_nm": 24.6, "Hall_mobility_cm2_V_s": 25.0, "cell_lengths_A": [4.095, 4.095, 4.095]}, "PBEsol": {"Hall_coefficient_1e-10_m3_C": 0.769, "resistivity_uohm_cm": 10.3, "mean_free_path_nm": 13.3, "Hall_mobility_cm2_V_s": 7.4, "cell_lengths_A": [4.057, 4.057, 4.057]}, "RPBE": {"Hall_coefficient_1e-10_m3_C": 1.77, "resistivity_uohm_cm": 7.97, "mean_free_path_nm": 21.0, "Hall_mobility_cm2_V_s": 22.0, "cell_lengths_A": [4.169, 4.169, 4.169]}}, "the_resistivity's_lab_check": "This method missed its lab check. At room temperature the main method differed from the measured phonon-limited resistivities of 10 compounds by a factor of 1.6 on average (7 too low). Studies of one compound can differ by 70%. It differed from 16 less certain values, most of which include defects' resistance, by a factor of 1.9 on average (15 too low)."}, "Hall_coefficient_at_295_K_for_assumed_scattering_1e-10_m3_C": {"r²SCAN": {"equal_mean_free_paths": 1.36, "equal_relaxation_times": 0.831}, "PBEsol": {"equal_mean_free_paths": 3.0, "equal_relaxation_times": 0.998}, "LAK": {"equal_mean_free_paths": 1.33, "equal_relaxation_times": 1.04}, "HSE06": {"equal_mean_free_paths": 1.27, "equal_relaxation_times": 0.795}, "r²SCAN with spin–orbit coupling": {"equal_mean_free_paths": 1.43, "equal_relaxation_times": 0.88}}, "its_mean_for_equal_paths": {"sign": "All 5 methods with a value have it positive, though they share that assumption.", "range_across_methods_1e-10_m3_C": 1.73, "as_percent_of_their_mean_size": 100.0}, "from_that_mean": {"r²SCAN": {"sign": "as of holes", "Hall_density_1e22_per_cm3": 4.59, "Hall_density_per_atom": 0.788, "Hall_mobility_for_each_nm_of_path_cm2_V_s": 0.818}, "PBEsol": {"sign": "as of holes", "Hall_density_1e22_per_cm3": 2.08, "Hall_density_per_atom": 0.358, "Hall_mobility_for_each_nm_of_path_cm2_V_s": 2.07}, "LAK": {"sign": "as of holes", "Hall_density_1e22_per_cm3": 4.69, "Hall_density_per_atom": 0.806, "Hall_mobility_for_each_nm_of_path_cm2_V_s": 0.798}, "HSE06": {"sign": "as of holes", "Hall_density_1e22_per_cm3": 4.9, "Hall_density_per_atom": 0.842, "Hall_mobility_for_each_nm_of_path_cm2_V_s": 0.761}, "r²SCAN with spin–orbit coupling": {"sign": "as of holes", "Hall_density_1e22_per_cm3": 4.35, "Hall_density_per_atom": 0.748, "Hall_mobility_for_each_nm_of_path_cm2_V_s": 0.865}}, "by_band_in_r²SCAN_for_equal_paths": {"about": "The bands near the Fermi level, upwards in energy, but for those with next to no part. Two that a screw axis sticks together on a face of the zone count as one.", "bands": [{"percent_of_the_conductivity": 0.0, "part_of_the_mean_Hall_coefficient_1e-10_m3_C": 0.006}, {"percent_of_the_conductivity": 0.0, "part_of_the_mean_Hall_coefficient_1e-10_m3_C": 0.006}, {"percent_of_the_conductivity": 7.4, "part_of_the_mean_Hall_coefficient_1e-10_m3_C": 0.871}, {"percent_of_the_conductivity": 92.6, "part_of_the_mean_Hall_coefficient_1e-10_m3_C": 0.477}]}, "magnetoresistance": {"about": "The rise of the resistivity in a field, in % and to no finer than 0.001, for equal paths. It depends only on the field times the path. A mean is over fields and currents along x, y and z. These values have no lab check.", "transverse_mean": {"r²SCAN": {"100 T nm": 0.24, "1000 T nm": 14.0}, "PBEsol": {"100 T nm": 0.81, "1000 T nm": 23.0}, "LAK": {"100 T nm": 0.2, "1000 T nm": 14.0}, "HSE06": {"100 T nm": 0.2, "1000 T nm": 14.0}, "r²SCAN with spin–orbit coupling": {"100 T nm": 0.24, "1000 T nm": 15.0}}, "longitudinal_mean": {"r²SCAN": {"100 T nm": 0.19, "1000 T nm": 10.0}, "PBEsol": {"100 T nm": 0.31, "1000 T nm": 11.0}, "LAK": {"100 T nm": 0.18, "1000 T nm": 10.0}, "HSE06": {"100 T nm": 0.18, "1000 T nm": 11.0}, "r²SCAN with spin–orbit coupling": {"100 T nm": 0.18, "1000 T nm": 10.0}}}, "Fermi_surface": {"r²SCAN": {"rho_lambda_1e-16_ohm_m2": 16.6, "mean_speed_1e5_m_s": 7.58, "ballistic_conductance_1e15_S_m2": {"(001)": 0.418, "(110)": 0.449, "(111)": 0.477}}, "PBEsol": {"rho_lambda_1e-16_ohm_m2": 14.5, "mean_speed_1e5_m_s": 6.22, "ballistic_conductance_1e15_S_m2": {"(001)": 0.473, "(110)": 0.517, "(111)": 0.548}}, "LAK": {"rho_lambda_1e-16_ohm_m2": 16.7, "mean_speed_1e5_m_s": 7.92, "ballistic_conductance_1e15_S_m2": {"(001)": 0.414, "(110)": 0.447, "(111)": 0.476}}, "HSE06": {"rho_lambda_1e-16_ohm_m2": 16.7, "mean_speed_1e5_m_s": 8.89, "ballistic_conductance_1e15_S_m2": {"(001)": 0.414, "(110)": 0.446, "(111)": 0.474}}, "r²SCAN with spin–orbit coupling": {"rho_lambda_1e-16_ohm_m2": 16.6, "mean_speed_1e5_m_s": 7.42, "ballistic_conductance_1e15_S_m2": {"(001)": 0.419, "(110)": 0.45, "(111)": 0.478}}}, "at_0_K": {"Hall_coefficient_1e-10_m3_C": {"r²SCAN": {"equal_mean_free_paths": 1.23, "equal_relaxation_times": 0.813}}, "largest_change_of_a_component_with_finer_meshes_and_sheets_in_r²SCAN": {"equal_mean_free_paths": {"1e-10_m3_C": 0.001, "percent_of_the_largest_component": 0.0}, "equal_relaxation_times": {"1e-10_m3_C": 0.001, "percent_of_the_largest_component": 0.2}}}, "copper_calculated_likewise": {"Hall_coefficient_at_295_K_1e-10_m3_C": {"with_the_phonons'_scattering": {"r²SCAN": -0.399, "PBEsol": -0.389, "RPBE": -0.477}, "equal_mean_free_paths": {"r²SCAN": -0.357, "PBEsol": -0.358, "LAK": -0.35, "HSE06": -0.375}, "equal_relaxation_times": {"r²SCAN": -0.452, "PBEsol": -0.453, "LAK": -0.444, "HSE06": -0.472}}, "transverse_magnetoresistance_at_100_T_nm_percent": {"r²SCAN": 0.027, "PBEsol": 0.027, "LAK": 0.027, "HSE06": 0.028}}, "structure_in_r²SCAN": {"conventional_cell": {"lengths_A": [4.0951, 4.0951, 4.0951], "angles_deg": [90.0, 90.0, 90.0]}, "primitive_vectors_A": [[4.0951, 0.0, 0.0], [0.0, 4.0951, 0.0], [0.0, 0.0, 4.0951]], "fractional_sites": [["Y", 0.0, 0.0, 0.0], ["Pd", 0.0, 0.5, 0.5], ["Pd", 0.5, 0.0, 0.5], ["Pd", 0.5, 0.5, 0.0]]}, "run_times": ["r²SCAN relaxation of the crystal, with a search for lower electronic states, in our DFT code (4 atoms): 18 s on 32 vCPUs (AMD EPYC).", "r²SCAN Fermi sheets at 295 K, with their orbits in a magnetic field, in our DFT code (4 atoms): 240 s on 16 vCPUs (Intel Xeon).", "r²SCAN Fermi sheets at 0 K, with their orbits in a magnetic field, in our DFT code, 2 runs (4 atoms): 5 to 11 s each on 16 vCPUs (AMD EPYC, Intel Xeon).", "PBEsol Fermi sheets at 295 K, with their orbits in a magnetic field, in our DFT code, in which at least one calculation stopped for want of memory: 13 s on 16 vCPUs (AMD EPYC).", "PBEsol Fermi sheets at 295 K, with their orbits in a magnetic field, in our DFT code (4 atoms): 42 s on 16 vCPUs (Intel Xeon).", "LAK Fermi sheets at 295 K, with their orbits in a magnetic field, in our DFT code (4 atoms): 41 s on 16 vCPUs (Intel Xeon).", "HSE06 Fermi sheets at 295 K, with their orbits in a magnetic field, in our DFT code (4 atoms): 50 s on 16 vCPUs (Intel Xeon).", "r²SCAN with spin–orbit coupling Fermi sheets at 295 K, with their orbits in a magnetic field, in our DFT code (4 atoms): 110 s on 16 vCPUs (Intel Xeon).", "r²SCAN phonons and their Hall coefficient, in our DFT code (4 atoms): 773 s on 32 vCPUs (Intel Xeon).", "PBEsol relaxation of the crystal, with a search for lower electronic states, in our DFT code (4 atoms): 17 s on 32 vCPUs (Intel Xeon).", "PBEsol phonons and their Hall coefficient, in our DFT code (4 atoms): 359 s on 32 vCPUs (AMD EPYC).", "RPBE relaxation of the crystal, with a search for lower electronic states, in our DFT code (4 atoms): 20 s on 32 vCPUs (Intel Xeon).", "RPBE phonons and their Hall coefficient, in our DFT code (4 atoms): 338 s on 32 vCPUs (AMD EPYC).", "PBEsol Fermi sheets at 295 K, for the sum over their triangles, in our DFT code (4 atoms): 12 s on 16 vCPUs (AMD EPYC)."]}